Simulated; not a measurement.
{"formula": "Ba2YBiO6", "space_group": "R-3", "property": "lattice thermal conductivity", "of": {"temperature_K": 600}, "method": {"name": "the phonons' Boltzmann equation with three-phonon, four-phonon and isotope scattering, and wave-like tunnelling between branches, on forces from r²SCAN", "program": "The DFT code, phono3py 4.13 and FourPhonon 1.3, with our own scripts for the force constants", "known_error": "In our tests near 300 K, some in PBEsol, crystals that were too anharmonic for this method or had imaginary modes came out at 0.3 to 4 times the measured value."}, "notes": ["The crystal is taken as perfectly ordered, and any mixing of its elements on one kind of site, as in a solid solution, would usually lower the conductivity, and greatly if their masses differ widely.", "Wavevectors q are in the reciprocal axes of the conventional cell.", "The vibrations are calculated without spin–orbit coupling, which can shift them with such heavy atoms.", "The remaining notes are on the crystal's structure and ground state.", "The gap in r²SCAN is typically 20 to 30% too narrow, by our tests."], "caution": "Some of these results are doubtful; see the notes after them.", "values": {"conductivity_W_per_m_K": null}, "structure": {"cell": {"a": 6.09, "c": 14.818}, "sites": [["Ba", "6c", 0, 0, 0.2505], ["Y", "3a", 0, 0, 0], ["Bi", "3b", 0, 0, 0.5], ["O", "18f", 0.011, 0.4622, 0.2479]], "relaxed_in": "r²SCAN", "starting_structure": "a calculated one from the Alexandria database"}, "ground_state": {"method": "r²SCAN", "program": "dft", "energy_above_hull_meV_per_atom": 0, "magnetic_order": "none"}, "notes_on_the_results": {"notes": ["The conductivity isn't settled, since at 600 K the calculated widths of its phonons are on average 13.8% of their frequencies, and we trust this perturbation theory only up to 8%. Without four-phonon scattering, whose calculated rates are unsure once they are so high, the mean width would be 8.3%. The fitted force constants give no imaginary phonon.", "The solution itself came to 0.88 W/(m K), as a mean over directions. That and the figures below may be far off, and count as no values. In our tests, crystals that were too anharmonic mostly came out at 0.4 to 0.9 times their measured conductivities, but CuI at 4 times. The force constants were fitted to the forces in 142 randomly displaced supercells, with Born charges found by perturbation theory with r²SCAN.", "By direction, the solution came to 0.88 W/(m K) in the plane of a and b, and 0.87 along c.", "The heat capacity is 2.49 MJ/(m³ K). In displacements as large as classical thermal motion's, the cubic forces are 22% of the harmonic ones. The strongest bonds set that figure, which says little of a loosely held atom. Over all the modes, most of which carry little heat, the phonons' widths are on average 13.8% of their frequencies, and would be 8.3% without four-phonon scattering. Four-phonon collisions make 35% of the scattering of those that carry the heat.", "Half of the heat is carried by phonons below 129 cm⁻¹, and nine tenths below 362, in a spectrum that reaches 691 and whose widest gap runs from 389 to 500. Half is carried by free paths of over 0.49 nm, in modes that hold 12% of the heat capacity. Half is carried by phonons that are faster than 1.7 km/s, and half by those that live longer than 0.27 ps. These medians follow whichever modes still carry the heat, so more scattering can raise them.", "By frequency, in steps of 100 cm⁻¹ from zero, the shares of the heat are 36, 29, 19, 10, 0 and 6%, with 1% above 600. By branch, counted from the lowest at each wavevector, the first 6 carry 9, 13, 4, 3, 6 and 2%, and the other 24 together 64%.", "These are the 8 modes with the largest shares of the heat on this mesh of 1,215 wavevectors, each with its number of equivalent wavevectors, its frequency, speed and lifetime, and their joint share: branch 2 at q = (1/9, 0, 0), ×6, 17 cm⁻¹, 5.0 km/s, 0.50 ps, 1.0%; branch 5 at q = (1/9, 0, 0), ×6, 42 cm⁻¹, 5.1 km/s, 0.36 ps, 0.8%; branch 2 at q = (1/9, 0, 1/5), ×6, 22 cm⁻¹, 3.9 km/s, 0.47 ps, 0.5%; branch 5 at q = (1/9, 0, 1/5), ×6, 48 cm⁻¹, 5.1 km/s, 0.24 ps, 0.4%; branch 3 at q = (0, 1/9, 1/5), ×6, 27 cm⁻¹, 4.4 km/s, 0.31 ps, 0.4%; branch 1 at q = (1/9, 0, 0), ×6, 8 cm⁻¹, 7.2 km/s, 0.17 ps, 0.4%; branch 3 at q = (0, 0, 1/5), ×2, 24 cm⁻¹, 5.3 km/s, 0.80 ps, 0.4%; branch 5 at q = (0, 1/9, 1/5), ×6, 50 cm⁻¹, 4.8 km/s, 0.24 ps, 0.4%. The modes nearest Γ also stand for the longer waves that the mesh misses, so their shares, and those of the lowest frequencies, depend on the mesh. The four-phonon rates are sampled at random, so the lifetime and share of a mode that is scattered mostly that way can be far off.", "It would be 36% higher without four-phonon scattering, the same with one isotope of each element, and 4% lower by relaxation times, which treat every collision as resisting the flow. Tunnelling between modes gives 59% of it, or 0.52 W/(m K), which is left out of the shares of the heat above. In grains of 100 nm, whose walls scatter every phonon, it is 0.88 W/(m K), or 100% as much. That includes 0.52 W/(m K) of tunnelling, which was calculated again with the walls' scattering added to the modes' widths. Of the heat in those grains, tunnelling aside, half is carried below 130 cm⁻¹ and nine tenths below 362, and the lowest three branches carry 26%. Tunnelling isn't calculated again for the mean values without four-phonon scattering and with one isotope of each element, but is held at 0.52 W/(m K).", "By the fitted force constants, the lowest optical mode at Γ is 6 cm⁻¹, with 93% of its kinetic energy on O; and the lowest mode of the waves that double the cell, at q = (0, 1/2, 1), is 56 cm⁻¹, with 58% of its kinetic energy on Ba and 42% on O. Under 40 cm⁻¹ the fit can be off by tens of cm⁻¹, and can hide a weak instability. A mode can be low because its atoms are heavy, so these shares needn't show which atom is held most loosely.", "At 600 K its phonons are strongly damped. Heat then also shifts their frequencies, which is left out, and can change the value by a third or more.", "A separate calculation of its harmonic spectrum, by frozen waves, found no imaginary mode at its own wavevectors."]}, "run_times": {"this_property": ["Drawing of randomly displaced supercells: 2 s on 4 vCPUs (AMD EPYC).", "r²SCAN single point, 124 runs: from 8 s (30 atoms, 4 k-points) to 25 s (40 atoms, 2×2×2 k-mesh) on 4 vCPUs (AMD EPYC), summing to 31 min.", "r²SCAN single point, 22 runs (50 atoms): from 7 s to 13 s (both of those: 2×2×2 k-mesh) on 16 vCPUs (AMD EPYC), summing to 3.5 min.", "r²SCAN DFPT permittivity and Born charges with their ground state (10 atoms, 98 k-points, further k-points of its own for the field's response): 10 s on 16 vCPUs (AMD EPYC).", "phono3py and FourPhonon, phonon Boltzmann transport with three-phonon scattering and randomly sampled four-phonon processes, after a fit of force constants to given forces (10 atoms, 1,215 three-phonon q-points): 4.7 min on 16 vCPUs (AMD EPYC).", "Together these used 4.3 vCPU-hours."]}}